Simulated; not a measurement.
{"material": "amorphous SiO₂/largely crystalline HfO₂ with an oxide layer of 50% Be and 50% Tm", "family": "dipole layers between amorphous silica and largely crystalline hafnia", "design": {"dopant": "Be", "codopant": "Tm", "share": 50}, "added_cations_1e14_per_cm2": {"Be": 3.63, "Tm": 3.63}, "method": "Learned potentials made this structure. NEP89 quenched the two films, and PET-MAD relaxed them, and then, with every mass set to 25 u, melted the middle of the stack at 5000 K, held it at 3200 K for 4.5 ps, cooled it to 1400 K in 9 ps and then to 100 K, and relaxed it. r²SCAN in our DFT code at 500 eV (PAW, Γ point, dipole correction) then relaxed it for up to 12 steps, towards 0.12 eV/Å. Atoms tagged 0 stayed where the potentials put them, and those tagged 2 moved as one body. The undoped stacks' and crystalline oxides' values were calculated beforehand in our DFT code, with the same PAW files. A threshold shift is the vacuum step of a blank, which is the same stack with a layer of HfO₂, less this stack's. The learned potential is poor for open 4f shells, so it melted Lu in place of Tm, and only the DFT relaxation tells the two apart. There Tm is trivalent, with its 4f electrons held in the core, so their levels are left out of the gap.", "check_against_measurements": "This method missed its check: for six elements, differences between mean shifts were 0.32 V off, where 0.25 was allowed and predicting no change gives 0.44. That supports a large change's direction, and not its size. The other quantities are unchecked. No measured shift was compared for Be. No measured shift was compared for Tm.", "limits": "There is no silicon channel, gate metal or fixed charge, and the layer was put at the interface by hand. The potentials have no explicit long-range electrostatics. PET-MAD's energies favour large dipoles more than r²SCAN's do, so it probably exaggerates differences between layers. The slab's free faces can set its gap. The melt's height is fixed by an assumed volume for each oxide, which the added thickness mostly repeats.", "note": "This is one small glass. Its step scatters from glass to glass by 0.6 to 1.2 V, depending on the layer, so only the mean of many is a prediction. A state's shares are as our DFT code divides it among the atoms, and another division would give other shares.", "caution": "Some of these results are doubtful; see the notes after them.", "zero_of_the_shifts": "The blank only adds HfO₂ to HfO₂, which should shift nothing, yet its vacuum step lies 0.26 ± 0.05 V from that of the stack with no layer, for an unknown cause. So the zero of these shifts is unsure by about that much, and those from the blank were mostly more negative than the measured ones. This layer's mean shift is negative from the blank and positive from the stack with no layer, so the calculation doesn't show which way it moves a threshold.", "threshold_shift_of_all_cells_V": {"mean": -0.06, "standard_error": 0.083, "cells": 127, "mean_from_the_stack_with_no_layer": 0.203}, "r2SCAN": {"vacuum_step_hafnia_less_silica_eV": -1.271, "slab_gap_eV": 4.519, "highest_filled_state_shares": {"Si": 0.01, "O": 0.92, "Hf": 0.02, "Be": 0.02, "Tm": 0.02}, "lowest_empty_state_shares": {"Si": 0.0, "O": 0.4, "Hf": 0.59, "Be": 0.0, "Tm": 0.0}, "threshold_shift_V": -0.125, "largest_force_left_eV_per_angstrom": 0.386, "dopants": {"Be": {"effective_coordination_number": 2.93, "oxygen_bond_angstrom": 1.545, "share_of_its_oxygens_on_Si": 0.42, "share_of_its_oxygens_on_Hf": 0.5}, "Tm": {"effective_coordination_number": 5.09, "oxygen_bond_angstrom": 2.212, "share_of_its_oxygens_on_Si": 0.29, "share_of_its_oxygens_on_Hf": 0.65}}, "Si_O_Si_bridges": 45, "oxygens_on_one_Si": 6, "O_O_bonds": 0}, "structure_from_the_learned_potentials": {"cell_angstrom": [10.5, 10.5, 28.0], "elements": "Si O O Si O O O O O O O O O O Si O O O O Si O Si O Si O O O Si O O Si O Si Si O O O O O Si O O Si Si Si Si Si O O O O O O Si Si O O O Si Si Si Si O O O O O O Si Si O O O O Hf O O Hf Hf O O Hf O O O O O Hf Hf O O Hf Hf O O Hf O O O O O Hf O O O Hf Hf Hf O O Hf O O O Hf O O O O O O O O Hf O Hf Hf Hf Hf O O O O O O O O Hf Hf Hf Hf O O O Be Tm O Tm O Tm O O O Be O Be O Tm O Be O O", "tags": "100111110011010010000000101011011001100100010100000110010011110011111001221221222221111112221121211121212221121212221122112211212111221212221111111111111111111111", "positions_angstrom": [[5.736, 5.427, 9.828], [6.033, 1.217, 6.252], [3.886, 8.082, 8.568], [1.731, 3.389, 13.55], [1.34, 0.654, 11.793], [0.191, 6.446, 11.727], [10.229, 0.509, 9.669], [7.108, 4.616, 10.048], [4.447, 2.524, 7.979], [1.002, 2.716, 5.216], [2.964, 2.409, 12.866], [7.438, 2.148, 10.927], [8.086, 0.843, 7.938], [1.662, 7.813, 9.846], [3.244, 1.565, 8.509], [6.092, 9.52, 7.785], [1.095, 4.015, 12.184], [9.304, 9.105, 7.987], [6.905, 5.936, 5.981], [1.547, 9.244, 5.819], [5.449, 5.414, 8.231], [9.769, 4.477, 8.448], [0.288, 3.91, 7.348], [2.596, 6.413, 5.942], [6.49, 0.231, 12.363], [10.462, 9.365, 5.54], [7.9, 10.101, 10.193], [6.982, 0.121, 6.955], [4.783, 6.671, 15.381], [4.653, 4.693, 10.736], [2.14, 1.703, 5.83], [9.118, 4.175, 11.594], [6.407, 7.095, 12.1], [4.805, 9.402, 8.756], [7.857, 9.764, 5.886], [8.981, 3.222, 9.104], [1.859, 8.158, 12.706], [8.753, 5.523, 7.758], [1.642, 5.239, 5.344], [2.786, 1.316, 11.646], [5.622, 3.816, 6.08], [9.032, 7.354, 5.924], [8.516, 5.862, 6.194], [7.768, 0.663, 11.426], [4.952, 2.414, 6.428], [10.444, 0.083, 11.244], [9.152, 8.893, 6.352], [4.192, 6.049, 5.923], [2.104, 0.169, 5.278], [2.278, 7.878, 5.237], [9.487, 4.816, 5.333], [2.983, 1.796, 10.114], [10.373, 8.989, 11.314], [5.515, 5.344, 6.595], [2.284, 7.912, 8.32], [5.226, 9.608, 10.282], [2.138, 6.531, 7.497], [2.01, 1.713, 7.466], [8.922, 10.372, 8.931], [1.013, 7.818, 11.383], [0.056, 4.902, 11.306], [8.148, 3.509, 10.462], [3.814, 0.082, 8.346], [1.738, 9.137, 7.423], [0.209, 4.992, 9.681], [9.217, 0.671, 12.154], [6.183, 6.911, 10.489], [3.945, 0.265, 12.225], [5.217, 9.811, 11.844], [0.465, 4.179, 5.758], [3.65, 2.209, 5.481], [5.374, 8.387, 12.596], [7.201, 10.15, 22.718], [1.953, 3.139, 22.735], [7.517, 8.427, 18.635], [1.953, 10.144, 22.723], [4.396, 6.636, 22.784], [2.26, 8.384, 18.593], [5.825, 3.14, 21.244], [9.64, 3.143, 22.781], [7.2, 3.147, 22.711], [0.58, 10.145, 21.252], [9.642, 6.646, 22.775], [1.02, 4.793, 16.915], [6.218, 8.382, 17.067], [6.082, 4.888, 17.163], [0.799, 3.19, 19.097], [4.848, 3.078, 17.478], [7.49, 4.923, 18.629], [1.952, 6.646, 22.734], [4.396, 3.134, 22.779], [0.582, 3.146, 21.26], [2.184, 4.923, 18.687], [8.978, 1.44, 17.097], [9.965, 4.894, 20.966], [4.865, 10.208, 17.321], [1.989, 8.392, 20.772], [0.828, 10.128, 18.941], [6.085, 10.094, 19.075], [3.637, 1.376, 17.077], [7.237, 8.394, 20.767], [9.992, 6.669, 17.164], [9.964, 8.396, 20.96], [8.605, 6.662, 18.725], [1.992, 4.897, 20.779], [8.495, 8.395, 22.349], [3.245, 1.387, 22.357], [7.523, 1.397, 18.682], [3.334, 6.625, 18.902], [7.239, 4.902, 20.763], [2.282, 1.383, 18.613], [4.396, 10.137, 22.782], [0.77, 6.572, 18.983], [9.642, 10.145, 22.775], [8.492, 1.394, 22.346], [7.236, 1.395, 20.76], [8.987, 8.49, 17.072], [6.097, 6.666, 19.091], [9.964, 1.398, 20.962], [4.709, 1.388, 20.96], [7.434, 6.47, 15.113], [0.345, 10.267, 15.325], [4.714, 4.891, 20.969], [3.244, 8.386, 22.357], [6.115, 3.186, 19.139], [4.788, 6.669, 17.427], [8.492, 4.894, 22.349], [10.068, 10.19, 17.334], [5.826, 10.14, 21.249], [0.969, 1.582, 16.987], [9.977, 7.04, 14.918], [8.62, 10.167, 18.877], [1.989, 1.399, 20.772], [4.712, 8.388, 20.966], [8.62, 3.169, 18.932], [7.202, 6.646, 22.728], [6.156, 1.429, 17.264], [0.583, 6.645, 21.257], [5.831, 6.641, 21.254], [3.248, 4.888, 22.362], [10.054, 3.167, 17.504], [5.229, 10.24, 15.212], [3.492, 4.903, 17.02], [3.318, 3.156, 18.892], [8.558, 6.911, 14.206], [6.09, 8.209, 14.899], [5.734, 3.332, 13.057], [4.944, 1.691, 14.06], [5.776, 5.798, 12.807], [5.937, 4.938, 14.812], [2.4, 4.486, 14.497], [3.703, 8.435, 17.142], [3.341, 10.159, 18.876], [2.321, 4.712, 15.975], [1.07, 8.136, 16.911], [0.8, 1.246, 15.401], [4.965, 3.127, 15.495], [1.041, 8.374, 14.678], [7.77, 7.525, 12.868], [5.282, 4.435, 12.118], [8.964, 4.825, 17.05], [0.828, 2.379, 14.407]]}, "structure_after_r2SCAN": {"cell_angstrom": [10.5, 10.5, 28.0], "elements": "Si O O Si O O O O O O O O O O Si O O O O Si O Si O Si O O O Si O O Si O Si Si O O O O O Si O O Si Si Si Si Si O O O O O O Si Si O O O Si Si Si Si O O O O O O Si Si O O O O Hf O O Hf Hf O O Hf O O O O O Hf Hf O O Hf Hf O O Hf O O O O O Hf O O O Hf Hf Hf O O Hf O O O Hf O O O O O O O O Hf O Hf Hf Hf Hf O O O O O O O O Hf Hf Hf Hf O O O Be Tm O Tm O Tm O O O Be O Be O Tm O Be O O", "tags": "100111110011010010000000101011011001100100010100000110010011110011111001221221222221111112221121211121212221121212221122112211212111221212221111111111111111111111", "positions_angstrom": [[5.666, 5.374, 9.814], [6.033, 1.217, 6.252], [3.886, 8.082, 8.568], [1.518, 3.396, 13.254], [1.362, 0.592, 11.74], [0.355, 6.42, 11.774], [10.229, 0.499, 9.662], [7.081, 4.642, 10.083], [4.447, 2.524, 7.979], [1.002, 2.716, 5.216], [2.889, 2.473, 12.792], [7.481, 2.177, 10.985], [8.086, 0.843, 7.938], [1.68, 7.831, 9.842], [3.244, 1.565, 8.509], [6.092, 9.52, 7.785], [1.083, 3.83, 11.742], [9.304, 9.105, 7.987], [6.905, 5.936, 5.981], [1.547, 9.244, 5.819], [5.449, 5.414, 8.231], [9.769, 4.477, 8.448], [0.288, 3.91, 7.348], [2.596, 6.413, 5.942], [6.519, 0.198, 12.372], [10.462, 9.365, 5.54], [7.893, 10.126, 10.185], [6.982, 0.121, 6.955], [4.68, 6.789, 15.051], [4.631, 4.567, 10.72], [2.14, 1.703, 5.83], [9.099, 4.312, 11.59], [6.254, 7.151, 11.937], [4.805, 9.402, 8.756], [7.857, 9.764, 5.886], [9.001, 3.246, 9.16], [1.899, 8.302, 12.67], [8.753, 5.523, 7.758], [1.642, 5.239, 5.344], [2.754, 1.352, 11.594], [5.622, 3.816, 6.08], [9.032, 7.354, 5.924], [8.516, 5.862, 6.194], [7.784, 0.669, 11.434], [4.952, 2.414, 6.428], [10.446, 0.038, 11.225], [9.152, 8.893, 6.352], [4.192, 6.049, 5.923], [2.104, 0.169, 5.278], [2.278, 7.878, 5.237], [9.487, 4.816, 5.333], [2.942, 1.843, 10.079], [10.348, 8.942, 11.274], [5.515, 5.344, 6.595], [2.284, 7.912, 8.32], [5.251, 9.658, 10.266], [2.138, 6.531, 7.497], [2.01, 1.713, 7.466], [8.919, 10.372, 8.928], [1.058, 7.839, 11.382], [0.056, 4.959, 11.2], [8.145, 3.558, 10.502], [3.814, 0.082, 8.346], [1.738, 9.137, 7.423], [0.149, 5.169, 9.601], [9.234, 0.628, 12.154], [5.959, 6.923, 10.362], [3.974, 0.392, 12.157], [5.198, 9.878, 11.824], [0.465, 4.179, 5.758], [3.65, 2.209, 5.481], [5.271, 8.422, 12.537], [6.402, 10.301, 22.271], [1.155, 3.29, 22.289], [6.724, 8.598, 18.237], [1.155, 10.295, 22.276], [3.598, 6.787, 22.338], [1.369, 8.478, 18.176], [5.027, 3.29, 20.797], [8.842, 3.294, 22.335], [6.402, 3.297, 22.265], [-0.218, 10.295, 20.805], [8.844, 6.797, 22.328], [0.168, 4.974, 16.455], [5.261, 8.547, 16.845], [5.311, 5.042, 16.871], [-0.005, 3.362, 18.67], [4.026, 3.269, 17.048], [6.748, 5.066, 18.251], [1.154, 6.797, 22.287], [3.598, 3.285, 22.332], [-0.216, 3.296, 20.814], [1.339, 5.136, 18.261], [8.191, 1.563, 16.629], [9.167, 5.045, 20.519], [4.069, 10.346, 16.869], [1.191, 8.543, 20.325], [0.026, 10.342, 18.525], [5.294, 10.357, 18.611], [2.87, 1.527, 16.598], [6.439, 8.544, 20.32], [8.999, 6.79, 16.32], [9.165, 8.546, 20.513], [7.802, 6.867, 18.058], [1.194, 5.047, 20.332], [7.697, 8.545, 21.902], [2.446, 1.538, 21.91], [6.724, 1.531, 18.199], [2.565, 6.84, 18.447], [6.44, 5.053, 20.316], [1.499, 1.517, 18.182], [3.598, 10.287, 22.335], [0.022, 6.693, 18.666], [8.844, 10.295, 22.328], [7.694, 1.545, 21.899], [6.438, 1.546, 20.313], [7.891, 8.832, 16.295], [5.32, 6.798, 18.683], [9.166, 1.548, 20.515], [3.911, 1.538, 20.514], [7.468, 6.671, 14.852], [0.001, 10.345, 15.041], [3.916, 5.041, 20.522], [2.446, 8.537, 21.911], [5.322, 3.265, 18.681], [4.042, 6.787, 16.968], [7.694, 5.045, 21.902], [9.308, 10.273, 16.842], [5.028, 10.291, 20.802], [0.202, 1.778, 16.595], [9.826, 7.257, 14.45], [7.853, 10.276, 18.422], [1.19, 1.55, 20.325], [3.914, 8.539, 20.52], [7.837, 3.284, 18.516], [6.404, 6.796, 22.281], [5.382, 1.61, 16.673], [-0.215, 6.796, 20.81], [5.033, 6.791, 20.808], [2.45, 5.038, 21.915], [9.262, 3.282, 17.08], [4.728, 10.247, 14.896], [2.68, 5.121, 16.601], [2.496, 3.314, 18.422], [8.465, 7.124, 13.708], [5.966, 8.438, 14.811], [5.844, 3.359, 13.081], [4.778, 1.831, 14.046], [5.765, 5.818, 12.69], [5.881, 5.003, 14.692], [1.768, 4.686, 14.136], [2.627, 8.495, 16.382], [2.542, 10.216, 18.33], [1.514, 4.91, 15.573], [-0.07, 8.34, 16.739], [0.37, 1.336, 15.068], [4.278, 3.515, 15.102], [1.063, 8.528, 14.644], [7.701, 7.614, 12.467], [5.326, 4.398, 12.078], [8.045, 4.826, 16.519], [0.579, 2.355, 14.008]]}, "notes_on_the_results": {"known_limit": "Where our DFT code holds a lanthanide's 4f shell in the core, it uses pslibrary's PAW files with an added f projector. That projector was set by agreement with VASP, so a repeat in VASP isn't wholly independent. "}, "run_times": ["melt and quench of 2 cells with the learned potential PET-MAD, 64 runs (162 atoms): 2,083 to 5,245 s each on 4 vCPUs (AMD EPYC, Intel Xeon).", "r²SCAN relaxation in our DFT code, 128 runs (162 atoms): 116 to 1,040 s each on 16 vCPUs (AMD EPYC, Intel Xeon).", "HSE06 single point in our DFT code, 4 runs (162 atoms): 441 to 1,067 s each on 16 vCPUs (AMD EPYC, Intel Xeon)."]}